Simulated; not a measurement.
{"series": "Protons in whole cells of amorphous In–Ga oxides", "what_changes": "Ga's share of the cations, and the rate of cooling where the members' names differ in it", "about": "These values are gathered from the members' own records, and the series may have further members that aren't given here. A pair of members is compared in the methods that have both. The methods disagree on it if two put it in opposite orders, each by more than any stated margin, and it's otherwise too close to tell if one is within that margin. Signs are counted likewise. A percentage is null where the mean size is within the margin. Agreement between methods doesn't show that they're right.", "quantities": [{"quantity": "the mean over cells of the level (+1/−1) between a cell's lowest forms, with H⁻ alone at −1, from the conduction edge, in eV", "methods_and_checks": ["Plane-wave PAW DFT, in periodic amorphous cells of about 72 metal atoms that a learned potential quenched and r²SCAN relaxed. r²SCAN found the structures, and the hybrids are single points there. DD-PBE0 has 1/ε∞ of exact exchange, and HISS is a double range-separated hybrid. \"HSE06, relaxed\" is no single point, but has each structure converged again in HSE06. The hybrids ran only at each cell's weightiest sites and saddles, of which there are mostly 10 to 25. The film wasn't annealed about the proton. At −1, H may be H⁻ on metal, or a hydroxyl beside two electrons that metals trap, which in In–Ga–Zn oxides is usually the lower. The methods share their cells, so they can agree on a difference that is only the cells' scatter, and the margin is only about one standard error of a difference. A formation energy has the Fermi level at the same method's conduction edge, with the atoms at rest, counts O from ½O₂ and H from ½H₂, and has Kumagai and Oba's correction for a charge's images, as the mean over the cell's converged structures at that charge. The level is the Fermi level at which the lowest forms that were found at the two charges tie, wherever they lie in the cell. It's counted from that edge, so one in the gap is negative. We found no measured thermodynamic level or formation energy of this defect in an amorphous film, so those and their trends with composition are unchecked. r²SCAN and HSE06 make H a shallow donor in crystalline ZnO, In₂O₃ and β-Ga₂O₃, as H or muonium is observed to be, while DD-PBE0 and HISS put its (+1/−1) level 0.3 eV under β-Ga₂O₃'s conduction edge. In dense amorphous InGaZnO₄ each method makes the lowest H⁺ stabler than the lowest H⁻ up to the conduction edge, in all eight cells, and in HSE06 no neutral atom was stable at any of 58 sites, as measured carriers and muons imply. A hydroxyl beside two trapped electrons, which was searched after that check, is stabler than the cell's lowest H⁺ at the edge in one of them in DD-PBE0 and HISS, and in none in r²SCAN or HSE06. With no bar set, H⁻'s filled level there (at the 50 or so sites where it stood out from the valence band) was on average 27% shallower in HSE06 than a measured state that grows with H but may be OH's, and 3 to 6% deeper in HISS and DD-PBE0. Five of hydrogen's harmonic wavenumbers in crystalline ZnO and In₂O₃ were 5.3% from measured ones in r²SCAN (root mean square, with the stretches' anharmonicity taken out), which just misses our bar of 5%. HSE06's gap of amorphous InGaZnO₄ is 21% under measured ones, and DD-PBE0's and HISS's are 8 to 9% over."], "members": [{"member": "In:Ga:Zn = 1:0:0, cooled at 30 K/ps", "note": "7 cells have it, and the standard error is about 0.04.", "r²SCAN": 1.52, "HSE06": 1.38, "DD-PBE0": 1.1, "HISS": 0.99, "HSE06, relaxed": 1.34}, {"member": "In:Ga:Zn = 3:1:0, cooled at 10 K/ps", "note": "8 cells have it, and the standard error is about 0.05.", "r²SCAN": 1.35, "HSE06": 1.2, "DD-PBE0": 0.87, "HISS": 0.8, "HSE06, relaxed": 1.15}, {"member": "In:Ga:Zn = 2:1:0, cooled at 10 K/ps", "note": "8 cells have it, and the standard error is about 0.05.", "r²SCAN": 1.28, "HSE06": 1.11, "DD-PBE0": 0.77, "HISS": 0.71, "HSE06, relaxed": 1.07}, {"member": "In:Ga:Zn = 1:1:0, cooled at 10 K/ps", "note": "8 cells have it, and the standard error is about 0.02.", "r²SCAN": 1.14, "HSE06": 1.01, "DD-PBE0": 0.62, "HISS": 0.68, "HSE06, relaxed": 0.97}, {"member": "In:Ga:Zn = 1:2:0, cooled at 10 K/ps", "note": "8 cells have it, and the standard error is about 0.03.", "r²SCAN": 0.88, "HSE06": 0.74, "DD-PBE0": 0.31, "HISS": 0.39, "HSE06, relaxed": 0.7}, {"member": "In:Ga:Zn = 1:5:0, cooled at 10 K/ps", "note": "8 cells have it, and the standard error is about 0.07.", "r²SCAN": 0.7, "HSE06": 0.52, "DD-PBE0": 0.03, "HISS": 0.15, "HSE06, relaxed": 0.49}, {"member": "In:Ga:Zn = 0:1:0, cooled at 10 K/ps", "note": "8 cells have it, and the standard error is about 0.06. In one of those cells a low site came from another search, which did anneal the film.", "r²SCAN": 0.37, "HSE06": 0.16, "DD-PBE0": -0.38, "HISS": -0.24, "HSE06, relaxed": 0.13}], "agreement": {"margin": 0.09, "all methods": {"on_each_member's_sign": {"agree": 5, "disagree": 1, "too_close_to_tell": 1}, "on_each_pair's_order": {"agree": 19, "disagree": 0, "too_close_to_tell": 2}}, "HSE06 against r²SCAN": {"on_each_member's_sign": {"agree": 7, "disagree": 0}, "on_each_pair's_order": {"agree": 20, "disagree": 0, "too_close_to_tell": 1}, "mean_difference": -0.16, "mean_absolute_difference_as_percent_of_the_mean_size": 15.5, "mean_absolute_difference_in_changes_between_members_as_percent_of_their_mean_size": 6.8}, "DD-PBE0 against r²SCAN": {"on_each_member's_sign": {"agree": 5, "disagree": 1, "too_close_to_tell": 1}, "on_each_pair's_order": {"agree": 20, "disagree": 0, "too_close_to_tell": 1}, "mean_difference": -0.56, "mean_absolute_difference_as_percent_of_the_mean_size": 54.1, "mean_absolute_difference_in_changes_between_members_as_percent_of_their_mean_size": 27.8}, "HISS against r²SCAN": {"on_each_member's_sign": {"agree": 6, "disagree": 1}, "on_each_pair's_order": {"agree": 19, "disagree": 0, "too_close_to_tell": 2}, "mean_difference": -0.537, "mean_absolute_difference_as_percent_of_the_mean_size": 51.9, "mean_absolute_difference_in_changes_between_members_as_percent_of_their_mean_size": 12.2}, "HSE06, relaxed against r²SCAN": {"on_each_member's_sign": {"agree": 7, "disagree": 0}, "on_each_pair's_order": {"agree": 20, "disagree": 0, "too_close_to_tell": 1}, "mean_difference": -0.199, "mean_absolute_difference_as_percent_of_the_mean_size": 19.2, "mean_absolute_difference_in_changes_between_members_as_percent_of_their_mean_size": 5.8}}}, {"quantity": "the mean over cells of the level (+1/−1) between a cell's lowest forms, with the lower of H⁻ and a hydroxyl beside two trapped electrons, from the conduction edge, in eV", "methods_and_checks": ["Plane-wave PAW DFT, in periodic amorphous cells of about 72 metal atoms that a learned potential quenched and r²SCAN relaxed. r²SCAN found the structures, and the hybrids are single points there. DD-PBE0 has 1/ε∞ of exact exchange, and HISS is a double range-separated hybrid. \"HSE06, relaxed\" is no single point, but has each structure converged again in HSE06. The hybrids ran only at each cell's weightiest sites and saddles, of which there are mostly 10 to 25. The film wasn't annealed about the proton. At −1, H may be H⁻ on metal, or a hydroxyl beside two electrons that metals trap, which in In–Ga–Zn oxides is usually the lower. The methods share their cells, so they can agree on a difference that is only the cells' scatter, and the margin is only about one standard error of a difference. A formation energy has the Fermi level at the same method's conduction edge, with the atoms at rest, counts O from ½O₂ and H from ½H₂, and has Kumagai and Oba's correction for a charge's images, as the mean over the cell's converged structures at that charge. The level is the Fermi level at which the lowest forms that were found at the two charges tie, wherever they lie in the cell. It's counted from that edge, so one in the gap is negative. At −1, H was also searched throughout the cell as a hydroxyl beside two electrons that metals trap, mostly by drawing two metals together as the O between them made way. That search was at (¼, ¼, ¼), and passed over any form whose undoing left the glass itself lower. Each such form has its own correction for images. It had no hops, so how fast it arises is unknown. We found no measured thermodynamic level or formation energy of this defect in an amorphous film, so those and their trends with composition are unchecked. r²SCAN and HSE06 make H a shallow donor in crystalline ZnO, In₂O₃ and β-Ga₂O₃, as H or muonium is observed to be, while DD-PBE0 and HISS put its (+1/−1) level 0.3 eV under β-Ga₂O₃'s conduction edge. In dense amorphous InGaZnO₄ each method makes the lowest H⁺ stabler than the lowest H⁻ up to the conduction edge, in all eight cells, and in HSE06 no neutral atom was stable at any of 58 sites, as measured carriers and muons imply. A hydroxyl beside two trapped electrons, which was searched after that check, is stabler than the cell's lowest H⁺ at the edge in one of them in DD-PBE0 and HISS, and in none in r²SCAN or HSE06. With no bar set, H⁻'s filled level there (at the 50 or so sites where it stood out from the valence band) was on average 27% shallower in HSE06 than a measured state that grows with H but may be OH's, and 3 to 6% deeper in HISS and DD-PBE0. Five of hydrogen's harmonic wavenumbers in crystalline ZnO and In₂O₃ were 5.3% from measured ones in r²SCAN (root mean square, with the stretches' anharmonicity taken out), which just misses our bar of 5%. HSE06's gap of amorphous InGaZnO₄ is 21% under measured ones, and DD-PBE0's and HISS's are 8 to 9% over."], "members": [{"member": "In:Ga:Zn = 1:0:0, cooled at 30 K/ps", "note": "7 cells have it, and the standard error is about 0.07. In 6 of those cells it rests on a trap that is shallow in r²SCAN, and half or more of such forms ionised in a larger cell.", "r²SCAN": 1.12, "HSE06": 0.98, "DD-PBE0": 0.7, "HISS": 0.71, "HSE06, relaxed": 0.93}, {"member": "In:Ga:Zn = 3:1:0, cooled at 10 K/ps", "note": "8 cells have it, and the standard error is about 0.05. In 6 of those cells it rests on a trap that is shallow in r²SCAN, and half or more of such forms ionised in a larger cell.", "r²SCAN": 1.01, "HSE06": 0.84, "DD-PBE0": 0.52, "HISS": 0.5, "HSE06, relaxed": 0.78}, {"member": "In:Ga:Zn = 2:1:0, cooled at 10 K/ps", "note": "8 cells have it, and the standard error is about 0.05. In 5 of those cells it rests on a trap that is shallow in r²SCAN, and half or more of such forms ionised in a larger cell.", "r²SCAN": 0.98, "HSE06": 0.81, "DD-PBE0": 0.49, "HISS": 0.5, "HSE06, relaxed": 0.77}, {"member": "In:Ga:Zn = 1:1:0, cooled at 10 K/ps", "note": "8 cells have it, and the standard error is about 0.07. In 2 of those cells it rests on a trap that is shallow in r²SCAN, and half or more of such forms ionised in a larger cell.", "r²SCAN": 0.85, "HSE06": 0.7, "DD-PBE0": 0.32, "HISS": 0.47, "HSE06, relaxed": 0.66}, {"member": "In:Ga:Zn = 1:2:0, cooled at 10 K/ps", "note": "8 cells have it, and the standard error is about 0.04.", "r²SCAN": 0.63, "HSE06": 0.45, "DD-PBE0": 0.03, "HISS": 0.18, "HSE06, relaxed": 0.41}, {"member": "In:Ga:Zn = 1:5:0, cooled at 10 K/ps", "note": "8 cells have it, and the standard error is about 0.07.", "r²SCAN": 0.57, "HSE06": 0.35, "DD-PBE0": -0.13, "HISS": 0.05, "HSE06, relaxed": 0.32}, {"member": "In:Ga:Zn = 0:1:0, cooled at 10 K/ps", "note": "8 cells have it, and the standard error is about 0.06. In one of those cells a low site came from another search, which did anneal the film.", "r²SCAN": 0.24, "HSE06": 0.01, "DD-PBE0": -0.51, "HISS": -0.33, "HSE06, relaxed": -0.02}], "agreement": {"margin": 0.1, "all methods": {"on_each_member's_sign": {"agree": 4, "disagree": 2, "too_close_to_tell": 1}, "on_each_pair's_order": {"agree": 17, "disagree": 0, "too_close_to_tell": 4}}, "HSE06 against r²SCAN": {"on_each_member's_sign": {"agree": 6, "disagree": 0, "too_close_to_tell": 1}, "on_each_pair's_order": {"agree": 19, "disagree": 0, "too_close_to_tell": 2}, "mean_difference": -0.18, "mean_absolute_difference_as_percent_of_the_mean_size": 23.3, "mean_absolute_difference_in_changes_between_members_as_percent_of_their_mean_size": 10.9}, "DD-PBE0 against r²SCAN": {"on_each_member's_sign": {"agree": 4, "disagree": 2, "too_close_to_tell": 1}, "on_each_pair's_order": {"agree": 19, "disagree": 0, "too_close_to_tell": 2}, "mean_difference": -0.569, "mean_absolute_difference_as_percent_of_the_mean_size": 73.7, "mean_absolute_difference_in_changes_between_members_as_percent_of_their_mean_size": 39.3}, "HISS against r²SCAN": {"on_each_member's_sign": {"agree": 5, "disagree": 1, "too_close_to_tell": 1}, "on_each_pair's_order": {"agree": 17, "disagree": 0, "too_close_to_tell": 4}, "mean_difference": -0.474, "mean_absolute_difference_as_percent_of_the_mean_size": 61.5, "mean_absolute_difference_in_changes_between_members_as_percent_of_their_mean_size": 22.0}, "HSE06, relaxed against r²SCAN": {"on_each_member's_sign": {"agree": 6, "disagree": 0, "too_close_to_tell": 1}, "on_each_pair's_order": {"agree": 19, "disagree": 0, "too_close_to_tell": 2}, "mean_difference": -0.221, "mean_absolute_difference_as_percent_of_the_mean_size": 28.7, "mean_absolute_difference_in_changes_between_members_as_percent_of_their_mean_size": 9.0}}}, {"quantity": "the mean over cells of a cell's lowest formation energy at charge +1, with the Fermi level at the conduction edge, in eV", "methods_and_checks": ["Plane-wave PAW DFT, in periodic amorphous cells of about 72 metal atoms that a learned potential quenched and r²SCAN relaxed. r²SCAN found the structures, and the hybrids are single points there. DD-PBE0 has 1/ε∞ of exact exchange, and HISS is a double range-separated hybrid. \"HSE06, relaxed\" is no single point, but has each structure converged again in HSE06. The hybrids ran only at each cell's weightiest sites and saddles, of which there are mostly 10 to 25. The film wasn't annealed about the proton. At −1, H may be H⁻ on metal, or a hydroxyl beside two electrons that metals trap, which in In–Ga–Zn oxides is usually the lower. The methods share their cells, so they can agree on a difference that is only the cells' scatter, and the margin is only about one standard error of a difference. A formation energy has the Fermi level at the same method's conduction edge, with the atoms at rest, counts O from ½O₂ and H from ½H₂, and has Kumagai and Oba's correction for a charge's images, as the mean over the cell's converged structures at that charge. The level is the Fermi level at which the lowest forms that were found at the two charges tie, wherever they lie in the cell. It's counted from that edge, so one in the gap is negative. We found no measured thermodynamic level or formation energy of this defect in an amorphous film, so those and their trends with composition are unchecked. r²SCAN and HSE06 make H a shallow donor in crystalline ZnO, In₂O₃ and β-Ga₂O₃, as H or muonium is observed to be, while DD-PBE0 and HISS put its (+1/−1) level 0.3 eV under β-Ga₂O₃'s conduction edge. In dense amorphous InGaZnO₄ each method makes the lowest H⁺ stabler than the lowest H⁻ up to the conduction edge, in all eight cells, and in HSE06 no neutral atom was stable at any of 58 sites, as measured carriers and muons imply. A hydroxyl beside two trapped electrons, which was searched after that check, is stabler than the cell's lowest H⁺ at the edge in one of them in DD-PBE0 and HISS, and in none in r²SCAN or HSE06. With no bar set, H⁻'s filled level there (at the 50 or so sites where it stood out from the valence band) was on average 27% shallower in HSE06 than a measured state that grows with H but may be OH's, and 3 to 6% deeper in HISS and DD-PBE0. Five of hydrogen's harmonic wavenumbers in crystalline ZnO and In₂O₃ were 5.3% from measured ones in r²SCAN (root mean square, with the stretches' anharmonicity taken out), which just misses our bar of 5%. HSE06's gap of amorphous InGaZnO₄ is 21% under measured ones, and DD-PBE0's and HISS's are 8 to 9% over."], "members": [{"member": "In:Ga:Zn = 1:0:0, cooled at 30 K/ps", "note": "7 cells have it, and the standard error is about 0.04.", "r²SCAN": -1.84, "HSE06": -1.69, "DD-PBE0": -1.42, "HISS": -1.39, "HSE06, relaxed": -1.65}, {"member": "In:Ga:Zn = 3:1:0, cooled at 10 K/ps", "note": "8 cells have it, and the standard error is about 0.06.", "r²SCAN": -1.48, "HSE06": -1.36, "DD-PBE0": -1.04, "HISS": -1.07, "HSE06, relaxed": -1.32}, {"member": "In:Ga:Zn = 2:1:0, cooled at 10 K/ps", "note": "8 cells have it, and the standard error is about 0.05.", "r²SCAN": -1.42, "HSE06": -1.3, "DD-PBE0": -0.97, "HISS": -1.01, "HSE06, relaxed": -1.24}, {"member": "In:Ga:Zn = 1:1:0, cooled at 10 K/ps", "note": "8 cells have it, and the standard error is about 0.04.", "r²SCAN": -1.29, "HSE06": -1.15, "DD-PBE0": -0.78, "HISS": -0.9, "HSE06, relaxed": -1.11}, {"member": "In:Ga:Zn = 1:2:0, cooled at 10 K/ps", "note": "8 cells have it, and the standard error is about 0.05.", "r²SCAN": -1.02, "HSE06": -0.86, "DD-PBE0": -0.46, "HISS": -0.61, "HSE06, relaxed": -0.84}, {"member": "In:Ga:Zn = 1:5:0, cooled at 10 K/ps", "note": "8 cells have it, and the standard error is about 0.07.", "r²SCAN": -0.82, "HSE06": -0.63, "DD-PBE0": -0.15, "HISS": -0.29, "HSE06, relaxed": -0.6}, {"member": "In:Ga:Zn = 0:1:0, cooled at 10 K/ps", "note": "8 cells have it, and the standard error is about 0.06. In one of those cells a low site came from another search, which did anneal the film.", "r²SCAN": -0.42, "HSE06": -0.19, "DD-PBE0": 0.3, "HISS": 0.1, "HSE06, relaxed": -0.16}], "agreement": {"margin": 0.1, "all methods": {"on_each_member's_sign": {"agree": 6, "disagree": 1}, "on_each_pair's_order": {"agree": 20, "disagree": 0, "too_close_to_tell": 1}}, "HSE06 against r²SCAN": {"on_each_member's_sign": {"agree": 7, "disagree": 0}, "on_each_pair's_order": {"agree": 20, "disagree": 0, "too_close_to_tell": 1}, "mean_difference": 0.159, "mean_absolute_difference_as_percent_of_the_mean_size": 13.4, "mean_absolute_difference_in_changes_between_members_as_percent_of_their_mean_size": 8.2}, "DD-PBE0 against r²SCAN": {"on_each_member's_sign": {"agree": 6, "disagree": 1}, "on_each_pair's_order": {"agree": 20, "disagree": 0, "too_close_to_tell": 1}, "mean_difference": 0.539, "mean_absolute_difference_as_percent_of_the_mean_size": 45.5, "mean_absolute_difference_in_changes_between_members_as_percent_of_their_mean_size": 24.6}, "HISS against r²SCAN": {"on_each_member's_sign": {"agree": 6, "disagree": 0, "too_close_to_tell": 1}, "on_each_pair's_order": {"agree": 20, "disagree": 0, "too_close_to_tell": 1}, "mean_difference": 0.446, "mean_absolute_difference_as_percent_of_the_mean_size": 37.6, "mean_absolute_difference_in_changes_between_members_as_percent_of_their_mean_size": 11.4}, "HSE06, relaxed against r²SCAN": {"on_each_member's_sign": {"agree": 7, "disagree": 0}, "on_each_pair's_order": {"agree": 20, "disagree": 0, "too_close_to_tell": 1}, "mean_difference": 0.196, "mean_absolute_difference_as_percent_of_the_mean_size": 16.5, "mean_absolute_difference_in_changes_between_members_as_percent_of_their_mean_size": 6.5}}}, {"quantity": "the mean over cells of a cell's lowest formation energy at charge −1 as H⁻, with the Fermi level at the conduction edge, in eV", "methods_and_checks": ["Plane-wave PAW DFT, in periodic amorphous cells of about 72 metal atoms that a learned potential quenched and r²SCAN relaxed. r²SCAN found the structures, and the hybrids are single points there. DD-PBE0 has 1/ε∞ of exact exchange, and HISS is a double range-separated hybrid. \"HSE06, relaxed\" is no single point, but has each structure converged again in HSE06. The hybrids ran only at each cell's weightiest sites and saddles, of which there are mostly 10 to 25. The film wasn't annealed about the proton. At −1, H may be H⁻ on metal, or a hydroxyl beside two electrons that metals trap, which in In–Ga–Zn oxides is usually the lower. The methods share their cells, so they can agree on a difference that is only the cells' scatter, and the margin is only about one standard error of a difference. A formation energy has the Fermi level at the same method's conduction edge, with the atoms at rest, counts O from ½O₂ and H from ½H₂, and has Kumagai and Oba's correction for a charge's images, as the mean over the cell's converged structures at that charge. The level is the Fermi level at which the lowest forms that were found at the two charges tie, wherever they lie in the cell. It's counted from that edge, so one in the gap is negative. We found no measured thermodynamic level or formation energy of this defect in an amorphous film, so those and their trends with composition are unchecked. r²SCAN and HSE06 make H a shallow donor in crystalline ZnO, In₂O₃ and β-Ga₂O₃, as H or muonium is observed to be, while DD-PBE0 and HISS put its (+1/−1) level 0.3 eV under β-Ga₂O₃'s conduction edge. In dense amorphous InGaZnO₄ each method makes the lowest H⁺ stabler than the lowest H⁻ up to the conduction edge, in all eight cells, and in HSE06 no neutral atom was stable at any of 58 sites, as measured carriers and muons imply. A hydroxyl beside two trapped electrons, which was searched after that check, is stabler than the cell's lowest H⁺ at the edge in one of them in DD-PBE0 and HISS, and in none in r²SCAN or HSE06. With no bar set, H⁻'s filled level there (at the 50 or so sites where it stood out from the valence band) was on average 27% shallower in HSE06 than a measured state that grows with H but may be OH's, and 3 to 6% deeper in HISS and DD-PBE0. Five of hydrogen's harmonic wavenumbers in crystalline ZnO and In₂O₃ were 5.3% from measured ones in r²SCAN (root mean square, with the stretches' anharmonicity taken out), which just misses our bar of 5%. HSE06's gap of amorphous InGaZnO₄ is 21% under measured ones, and DD-PBE0's and HISS's are 8 to 9% over."], "members": [{"member": "In:Ga:Zn = 1:0:0, cooled at 30 K/ps", "note": "7 cells have it, and the standard error is about 0.09.", "r²SCAN": 1.2, "HSE06": 1.06, "DD-PBE0": 0.79, "HISS": 0.59, "HSE06, relaxed": 1.03}, {"member": "In:Ga:Zn = 3:1:0, cooled at 10 K/ps", "note": "8 cells have it, and the standard error is about 0.06.", "r²SCAN": 1.22, "HSE06": 1.04, "DD-PBE0": 0.7, "HISS": 0.54, "HSE06, relaxed": 0.98}, {"member": "In:Ga:Zn = 2:1:0, cooled at 10 K/ps", "note": "8 cells have it, and the standard error is about 0.08.", "r²SCAN": 1.14, "HSE06": 0.92, "DD-PBE0": 0.57, "HISS": 0.4, "HSE06, relaxed": 0.9}, {"member": "In:Ga:Zn = 1:1:0, cooled at 10 K/ps", "note": "8 cells have it, and the standard error is about 0.05.", "r²SCAN": 0.98, "HSE06": 0.87, "DD-PBE0": 0.46, "HISS": 0.46, "HSE06, relaxed": 0.83}, {"member": "In:Ga:Zn = 1:2:0, cooled at 10 K/ps", "note": "8 cells have it, and the standard error is about 0.04.", "r²SCAN": 0.75, "HSE06": 0.61, "DD-PBE0": 0.15, "HISS": 0.17, "HSE06, relaxed": 0.57}, {"member": "In:Ga:Zn = 1:5:0, cooled at 10 K/ps", "note": "8 cells have it, and the standard error is about 0.07.", "r²SCAN": 0.58, "HSE06": 0.42, "DD-PBE0": -0.09, "HISS": 0.0, "HSE06, relaxed": 0.39}, {"member": "In:Ga:Zn = 0:1:0, cooled at 10 K/ps", "note": "8 cells have it, and the standard error is about 0.09. In one of those cells a low site came from another search, which did anneal the film.", "r²SCAN": 0.32, "HSE06": 0.12, "DD-PBE0": -0.46, "HISS": -0.39, "HSE06, relaxed": 0.09}], "agreement": {"margin": 0.13, "all methods": {"on_each_member's_sign": {"agree": 5, "disagree": 1, "too_close_to_tell": 1}, "on_each_pair's_order": {"agree": 15, "disagree": 0, "too_close_to_tell": 6}}, "HSE06 against r²SCAN": {"on_each_member's_sign": {"agree": 6, "disagree": 0, "too_close_to_tell": 1}, "on_each_pair's_order": {"agree": 17, "disagree": 0, "too_close_to_tell": 4}, "mean_difference": -0.164, "mean_absolute_difference_as_percent_of_the_mean_size": 18.6, "mean_absolute_difference_in_changes_between_members_as_percent_of_their_mean_size": 11.3}, "DD-PBE0 against r²SCAN": {"on_each_member's_sign": {"agree": 5, "disagree": 1, "too_close_to_tell": 1}, "on_each_pair's_order": {"agree": 17, "disagree": 0, "too_close_to_tell": 4}, "mean_difference": -0.581, "mean_absolute_difference_as_percent_of_the_mean_size": 65.8, "mean_absolute_difference_in_changes_between_members_as_percent_of_their_mean_size": 34.4}, "HISS against r²SCAN": {"on_each_member's_sign": {"agree": 5, "disagree": 1, "too_close_to_tell": 1}, "on_each_pair's_order": {"agree": 15, "disagree": 0, "too_close_to_tell": 6}, "mean_difference": -0.631, "mean_absolute_difference_as_percent_of_the_mean_size": 71.4, "mean_absolute_difference_in_changes_between_members_as_percent_of_their_mean_size": 23.6}, "HSE06, relaxed against r²SCAN": {"on_each_member's_sign": {"agree": 6, "disagree": 0, "too_close_to_tell": 1}, "on_each_pair's_order": {"agree": 17, "disagree": 0, "too_close_to_tell": 4}, "mean_difference": -0.2, "mean_absolute_difference_as_percent_of_the_mean_size": 22.6, "mean_absolute_difference_in_changes_between_members_as_percent_of_their_mean_size": 10.6}}}, {"quantity": "the mean over cells of the long-range barrier at charge +1, in eV", "methods_and_checks": ["Plane-wave PAW DFT, in periodic amorphous cells of about 72 metal atoms that a learned potential quenched and r²SCAN relaxed. r²SCAN found the structures, and the hybrids are single points there. DD-PBE0 has 1/ε∞ of exact exchange, and HISS is a double range-separated hybrid. \"HSE06, relaxed\" is no single point, but has each structure converged again in HSE06. The hybrids ran only at each cell's weightiest sites and saddles, of which there are mostly 10 to 25. The film wasn't annealed about the proton. At −1, H may be H⁻ on metal, or a hydroxyl beside two electrons that metals trap, which in In–Ga–Zn oxides is usually the lower. The methods share their cells, so they can agree on a difference that is only the cells' scatter, and the margin is only about one standard error of a difference. D is the diffusivity of one defect of charge +1 on a cell's network of hops, and the barrier is that of the lowest way across it. D at the edge is for the Fermi level at the conduction edge, if the proton freely becomes the cell's lowest hydride or, where that was searched, its lowest hydroxyl beside two trapped electrons, which are assumed not to move. It counts H's own three modes in each. A hydride can in fact hop, which may raise it by several decades where the (+1/−1) level is in the gap, while a lower form at −1 would lower it. For H⁺ in crystalline In₂O₃, HSE06's diffusivity at 450 °C was 6 times the measured one, within our bar of 30 times, but its activation energy was 44% (0.21 eV) too high, which misses our bar of 25%. In amorphous InGaZnO₄, HSE06's diffusivity (a geometric mean of eight cells) was off from four measured ones by a factor of 12 (from the logarithms' root mean square), within the bar of 30, being about 12 times too low at 100 °C and 19 times too high at 400. Its activation energy was 54% (0.44 eV) over the slope through those four, which misses the bar of 25%, and the other methods' were 46 to 68% over. The search was widened after the first comparison, in which HSE06 had a factor of 14 and 61%. The four are from one study, by way of a later paper's figure, of films rich in H whose ratio we took to be 1:1:1, and don't lie on one line: deuterium's slope up to 200 °C is 0.89 eV, and H's from 300 °C is 1.29. In crystalline ZnO, where we set no bar as measured slopes disagree, HSE06's diffusivity at 300 °C was about 85 times two measured ones, which traps may lower. Models of films' anneals and transistors' drift that were built on like calculations have missed their tests against measurements."], "members": [{"member": "In:Ga:Zn = 1:0:0, cooled at 30 K/ps", "note": "7 cells have it, and the standard error is about 0.04.", "r²SCAN": 1.34, "HSE06": 1.33, "DD-PBE0": 1.33, "HISS": 1.42, "HSE06, relaxed": 1.32}, {"member": "In:Ga:Zn = 3:1:0, cooled at 10 K/ps", "note": "8 cells have it, and the standard error is about 0.06.", "r²SCAN": 1.31, "HSE06": 1.31, "DD-PBE0": 1.32, "HISS": 1.38, "HSE06, relaxed": 1.31}, {"member": "In:Ga:Zn = 2:1:0, cooled at 10 K/ps", "note": "8 cells have it, and the standard error is about 0.04.", "r²SCAN": 1.34, "HSE06": 1.35, "DD-PBE0": 1.36, "HISS": 1.44, "HSE06, relaxed": 1.34}, {"member": "In:Ga:Zn = 1:1:0, cooled at 10 K/ps", "note": "8 cells have it, and the standard error is about 0.05.", "r²SCAN": 1.39, "HSE06": 1.46, "DD-PBE0": 1.48, "HISS": 1.62, "HSE06, relaxed": 1.45}, {"member": "In:Ga:Zn = 1:2:0, cooled at 10 K/ps", "note": "8 cells have it, and the standard error is about 0.07.", "r²SCAN": 1.32, "HSE06": 1.35, "DD-PBE0": 1.38, "HISS": 1.49, "HSE06, relaxed": 1.36}, {"member": "In:Ga:Zn = 1:5:0, cooled at 10 K/ps", "note": "8 cells have it, and the standard error is about 0.05.", "r²SCAN": 1.42, "HSE06": 1.45, "DD-PBE0": 1.46, "HISS": 1.52, "HSE06, relaxed": 1.45}, {"member": "In:Ga:Zn = 0:1:0, cooled at 10 K/ps", "note": "8 cells have it, and the standard error is about 0.07. In one of those cells a low site came from another search, which did anneal the film.", "r²SCAN": 1.3, "HSE06": 1.31, "DD-PBE0": 1.35, "HISS": 1.45, "HSE06, relaxed": 1.31}], "agreement": {"margin": 0.1, "all methods": {"on_each_member's_sign": {"agree": 7, "disagree": 0}, "on_each_pair's_order": {"agree": 1, "disagree": 0, "too_close_to_tell": 20}}, "HSE06 against r²SCAN": {"on_each_member's_sign": {"agree": 7, "disagree": 0}, "on_each_pair's_order": {"agree": 2, "disagree": 0, "too_close_to_tell": 19}, "mean_difference": 0.02, "mean_absolute_difference_as_percent_of_the_mean_size": 1.7, "mean_absolute_difference_in_changes_between_members_as_percent_of_their_mean_size": null}, "DD-PBE0 against r²SCAN": {"on_each_member's_sign": {"agree": 7, "disagree": 0}, "on_each_pair's_order": {"agree": 2, "disagree": 0, "too_close_to_tell": 19}, "mean_difference": 0.0371, "mean_absolute_difference_as_percent_of_the_mean_size": 3.0, "mean_absolute_difference_in_changes_between_members_as_percent_of_their_mean_size": null}, "HISS against r²SCAN": {"on_each_member's_sign": {"agree": 7, "disagree": 0}, "on_each_pair's_order": {"agree": 1, "disagree": 0, "too_close_to_tell": 20}, "mean_difference": 0.129, "mean_absolute_difference_as_percent_of_the_mean_size": 9.6, "mean_absolute_difference_in_changes_between_members_as_percent_of_their_mean_size": null}, "HSE06, relaxed against r²SCAN": {"on_each_member's_sign": {"agree": 7, "disagree": 0}, "on_each_pair's_order": {"agree": 2, "disagree": 0, "too_close_to_tell": 19}, "mean_difference": 0.0171, "mean_absolute_difference_as_percent_of_the_mean_size": 1.7, "mean_absolute_difference_in_changes_between_members_as_percent_of_their_mean_size": null}}}, {"quantity": "the mean over cells of the formation energy at charge +1 at the top of the lowest way of hops across a cell, with the Fermi level at the conduction edge, in eV", "methods_and_checks": ["Plane-wave PAW DFT, in periodic amorphous cells of about 72 metal atoms that a learned potential quenched and r²SCAN relaxed. r²SCAN found the structures, and the hybrids are single points there. DD-PBE0 has 1/ε∞ of exact exchange, and HISS is a double range-separated hybrid. \"HSE06, relaxed\" is no single point, but has each structure converged again in HSE06. The hybrids ran only at each cell's weightiest sites and saddles, of which there are mostly 10 to 25. The film wasn't annealed about the proton. At −1, H may be H⁻ on metal, or a hydroxyl beside two electrons that metals trap, which in In–Ga–Zn oxides is usually the lower. The methods share their cells, so they can agree on a difference that is only the cells' scatter, and the margin is only about one standard error of a difference. A formation energy has the Fermi level at the same method's conduction edge, with the atoms at rest, counts O from ½O₂ and H from ½H₂, and has Kumagai and Oba's correction for a charge's images, as the mean over the cell's converged structures at that charge. The level is the Fermi level at which the lowest forms that were found at the two charges tie, wherever they lie in the cell. It's counted from that edge, so one in the gap is negative. For H⁺ in crystalline In₂O₃, HSE06's diffusivity at 450 °C was 6 times the measured one, within our bar of 30 times, but its activation energy was 44% (0.21 eV) too high, which misses our bar of 25%. In amorphous InGaZnO₄, HSE06's diffusivity (a geometric mean of eight cells) was off from four measured ones by a factor of 12 (from the logarithms' root mean square), within the bar of 30, being about 12 times too low at 100 °C and 19 times too high at 400. Its activation energy was 54% (0.44 eV) over the slope through those four, which misses the bar of 25%, and the other methods' were 46 to 68% over. The search was widened after the first comparison, in which HSE06 had a factor of 14 and 61%. The four are from one study, by way of a later paper's figure, of films rich in H whose ratio we took to be 1:1:1, and don't lie on one line: deuterium's slope up to 200 °C is 0.89 eV, and H's from 300 °C is 1.29. In crystalline ZnO, where we set no bar as measured slopes disagree, HSE06's diffusivity at 300 °C was about 85 times two measured ones, which traps may lower. Models of films' anneals and transistors' drift that were built on like calculations have missed their tests against measurements."], "members": [{"member": "In:Ga:Zn = 1:0:0, cooled at 30 K/ps", "note": "7 cells have it, and the standard error is about 0.03.", "r²SCAN": -0.5, "HSE06": -0.36, "DD-PBE0": -0.09, "HISS": 0.03, "HSE06, relaxed": -0.33}, {"member": "In:Ga:Zn = 3:1:0, cooled at 10 K/ps", "note": "8 cells have it, and the standard error is about 0.03.", "r²SCAN": -0.18, "HSE06": -0.05, "DD-PBE0": 0.27, "HISS": 0.32, "HSE06, relaxed": -0.01}, {"member": "In:Ga:Zn = 2:1:0, cooled at 10 K/ps", "note": "8 cells have it, and the standard error is about 0.03.", "r²SCAN": -0.08, "HSE06": 0.05, "DD-PBE0": 0.39, "HISS": 0.43, "HSE06, relaxed": 0.1}, {"member": "In:Ga:Zn = 1:1:0, cooled at 10 K/ps", "note": "8 cells have it, and the standard error is about 0.04.", "r²SCAN": 0.1, "HSE06": 0.31, "DD-PBE0": 0.7, "HISS": 0.73, "HSE06, relaxed": 0.34}, {"member": "In:Ga:Zn = 1:2:0, cooled at 10 K/ps", "note": "8 cells have it, and the standard error is about 0.03.", "r²SCAN": 0.31, "HSE06": 0.49, "DD-PBE0": 0.92, "HISS": 0.87, "HSE06, relaxed": 0.52}, {"member": "In:Ga:Zn = 1:5:0, cooled at 10 K/ps", "note": "8 cells have it, and the standard error is about 0.04.", "r²SCAN": 0.6, "HSE06": 0.82, "DD-PBE0": 1.31, "HISS": 1.22, "HSE06, relaxed": 0.85}, {"member": "In:Ga:Zn = 0:1:0, cooled at 10 K/ps", "note": "8 cells have it, and the standard error is about 0.05. In one of those cells a low site came from another search, which did anneal the film.", "r²SCAN": 0.87, "HSE06": 1.11, "DD-PBE0": 1.65, "HISS": 1.55, "HSE06, relaxed": 1.14}], "agreement": {"margin": 0.07, "all methods": {"on_each_member's_sign": {"agree": 4, "disagree": 2, "too_close_to_tell": 1}, "on_each_pair's_order": {"agree": 21, "disagree": 0}}, "HSE06 against r²SCAN": {"on_each_member's_sign": {"agree": 5, "disagree": 0, "too_close_to_tell": 2}, "on_each_pair's_order": {"agree": 21, "disagree": 0}, "mean_difference": 0.179, "mean_absolute_difference_as_percent_of_the_mean_size": 47.3, "mean_absolute_difference_in_changes_between_members_as_percent_of_their_mean_size": 9.6}, "DD-PBE0 against r²SCAN": {"on_each_member's_sign": {"agree": 5, "disagree": 2}, "on_each_pair's_order": {"agree": 21, "disagree": 0}, "mean_difference": 0.576, "mean_absolute_difference_as_percent_of_the_mean_size": 152.7, "mean_absolute_difference_in_changes_between_members_as_percent_of_their_mean_size": 29.2}, "HISS against r²SCAN": {"on_each_member's_sign": {"agree": 4, "disagree": 2, "too_close_to_tell": 1}, "on_each_pair's_order": {"agree": 21, "disagree": 0}, "mean_difference": 0.576, "mean_absolute_difference_as_percent_of_the_mean_size": 152.7, "mean_absolute_difference_in_changes_between_members_as_percent_of_their_mean_size": 14.4}, "HSE06, relaxed against r²SCAN": {"on_each_member's_sign": {"agree": 5, "disagree": 1, "too_close_to_tell": 1}, "on_each_pair's_order": {"agree": 21, "disagree": 0}, "mean_difference": 0.213, "mean_absolute_difference_as_percent_of_the_mean_size": 56.4, "mean_absolute_difference_in_changes_between_members_as_percent_of_their_mean_size": 8.6}}}, {"quantity": "the mean over cells of log10 of D, in cm²/s, at 300 °C", "methods_and_checks": ["Plane-wave PAW DFT, in periodic amorphous cells of about 72 metal atoms that a learned potential quenched and r²SCAN relaxed. r²SCAN found the structures, and the hybrids are single points there. DD-PBE0 has 1/ε∞ of exact exchange, and HISS is a double range-separated hybrid. \"HSE06, relaxed\" is no single point, but has each structure converged again in HSE06. The hybrids ran only at each cell's weightiest sites and saddles, of which there are mostly 10 to 25. The film wasn't annealed about the proton. At −1, H may be H⁻ on metal, or a hydroxyl beside two electrons that metals trap, which in In–Ga–Zn oxides is usually the lower. The methods share their cells, so they can agree on a difference that is only the cells' scatter, and the margin is only about one standard error of a difference. D is the diffusivity of one defect of charge +1 on a cell's network of hops, and the barrier is that of the lowest way across it. D at the edge is for the Fermi level at the conduction edge, if the proton freely becomes the cell's lowest hydride or, where that was searched, its lowest hydroxyl beside two trapped electrons, which are assumed not to move. It counts H's own three modes in each. A hydride can in fact hop, which may raise it by several decades where the (+1/−1) level is in the gap, while a lower form at −1 would lower it. For H⁺ in crystalline In₂O₃, HSE06's diffusivity at 450 °C was 6 times the measured one, within our bar of 30 times, but its activation energy was 44% (0.21 eV) too high, which misses our bar of 25%. In amorphous InGaZnO₄, HSE06's diffusivity (a geometric mean of eight cells) was off from four measured ones by a factor of 12 (from the logarithms' root mean square), within the bar of 30, being about 12 times too low at 100 °C and 19 times too high at 400. Its activation energy was 54% (0.44 eV) over the slope through those four, which misses the bar of 25%, and the other methods' were 46 to 68% over. The search was widened after the first comparison, in which HSE06 had a factor of 14 and 61%. The four are from one study, by way of a later paper's figure, of films rich in H whose ratio we took to be 1:1:1, and don't lie on one line: deuterium's slope up to 200 °C is 0.89 eV, and H's from 300 °C is 1.29. In crystalline ZnO, where we set no bar as measured slopes disagree, HSE06's diffusivity at 300 °C was about 85 times two measured ones, which traps may lower. Models of films' anneals and transistors' drift that were built on like calculations have missed their tests against measurements."], "members": [{"member": "In:Ga:Zn = 1:0:0, cooled at 30 K/ps", "note": "7 cells have it, and the standard error is about 0.2.", "r²SCAN": -12.6, "HSE06": -12.3, "DD-PBE0": -12.3, "HISS": -12.8, "HSE06, relaxed": -12.2}, {"member": "In:Ga:Zn = 3:1:0, cooled at 10 K/ps", "note": "8 cells have it, and the standard error is about 0.5.", "r²SCAN": -12.4, "HSE06": -12.2, "DD-PBE0": -12.3, "HISS": -12.8, "HSE06, relaxed": -12.2}, {"member": "In:Ga:Zn = 2:1:0, cooled at 10 K/ps", "note": "8 cells have it, and the standard error is about 0.3.", "r²SCAN": -12.6, "HSE06": -12.5, "DD-PBE0": -12.6, "HISS": -13.3, "HSE06, relaxed": -12.5}, {"member": "In:Ga:Zn = 1:1:0, cooled at 10 K/ps", "note": "8 cells have it, and the standard error is about 0.4.", "r²SCAN": -12.7, "HSE06": -13.1, "DD-PBE0": -13.3, "HISS": -14.4, "HSE06, relaxed": -13.1}, {"member": "In:Ga:Zn = 1:2:0, cooled at 10 K/ps", "note": "8 cells have it, and the standard error is about 0.5.", "r²SCAN": -12.7, "HSE06": -12.8, "DD-PBE0": -12.9, "HISS": -13.6, "HSE06, relaxed": -12.9}, {"member": "In:Ga:Zn = 1:5:0, cooled at 10 K/ps", "note": "8 cells have it, and the standard error is about 0.4.", "r²SCAN": -13.1, "HSE06": -13.2, "DD-PBE0": -13.3, "HISS": -13.7, "HSE06, relaxed": -13.2}, {"member": "In:Ga:Zn = 0:1:0, cooled at 10 K/ps", "note": "8 cells have it, and the standard error is about 0.6. In one of those cells a low site came from another search, which did anneal the film.", "r²SCAN": -12.3, "HSE06": -12.5, "DD-PBE0": -12.8, "HISS": -13.4, "HSE06, relaxed": -12.4}], "agreement": {"margin": 0.8, "all methods": {"on_each_member's_sign": {"agree": 7, "disagree": 0}, "on_each_pair's_order": {"agree": 0, "disagree": 0, "too_close_to_tell": 21}}, "HSE06 against r²SCAN": {"on_each_member's_sign": {"agree": 7, "disagree": 0}, "on_each_pair's_order": {"agree": 0, "disagree": 0, "too_close_to_tell": 21}, "mean_difference": -0.0286, "mean_absolute_difference_as_percent_of_the_mean_size": 1.6, "mean_absolute_difference_in_changes_between_members_as_percent_of_their_mean_size": null}, "DD-PBE0 against r²SCAN": {"on_each_member's_sign": {"agree": 7, "disagree": 0}, "on_each_pair's_order": {"agree": 0, "disagree": 0, "too_close_to_tell": 21}, "mean_difference": -0.157, "mean_absolute_difference_as_percent_of_the_mean_size": 2.1, "mean_absolute_difference_in_changes_between_members_as_percent_of_their_mean_size": null}, "HISS against r²SCAN": {"on_each_member's_sign": {"agree": 7, "disagree": 0}, "on_each_pair's_order": {"agree": 0, "disagree": 0, "too_close_to_tell": 21}, "mean_difference": -0.8, "mean_absolute_difference_as_percent_of_the_mean_size": 6.3, "mean_absolute_difference_in_changes_between_members_as_percent_of_their_mean_size": null}, "HSE06, relaxed against r²SCAN": {"on_each_member's_sign": {"agree": 7, "disagree": 0}, "on_each_pair's_order": {"agree": 0, "disagree": 0, "too_close_to_tell": 21}, "mean_difference": -0.0143, "mean_absolute_difference_as_percent_of_the_mean_size": 1.7, "mean_absolute_difference_in_changes_between_members_as_percent_of_their_mean_size": null}}}, {"quantity": "the mean over cells of log10 of D at the edge, in cm²/s, at 300 °C", "methods_and_checks": ["Plane-wave PAW DFT, in periodic amorphous cells of about 72 metal atoms that a learned potential quenched and r²SCAN relaxed. r²SCAN found the structures, and the hybrids are single points there. DD-PBE0 has 1/ε∞ of exact exchange, and HISS is a double range-separated hybrid. \"HSE06, relaxed\" is no single point, but has each structure converged again in HSE06. The hybrids ran only at each cell's weightiest sites and saddles, of which there are mostly 10 to 25. The film wasn't annealed about the proton. At −1, H may be H⁻ on metal, or a hydroxyl beside two electrons that metals trap, which in In–Ga–Zn oxides is usually the lower. The methods share their cells, so they can agree on a difference that is only the cells' scatter, and the margin is only about one standard error of a difference. D is the diffusivity of one defect of charge +1 on a cell's network of hops, and the barrier is that of the lowest way across it. D at the edge is for the Fermi level at the conduction edge, if the proton freely becomes the cell's lowest hydride or, where that was searched, its lowest hydroxyl beside two trapped electrons, which are assumed not to move. It counts H's own three modes in each. A hydride can in fact hop, which may raise it by several decades where the (+1/−1) level is in the gap, while a lower form at −1 would lower it. For H⁺ in crystalline In₂O₃, HSE06's diffusivity at 450 °C was 6 times the measured one, within our bar of 30 times, but its activation energy was 44% (0.21 eV) too high, which misses our bar of 25%. In amorphous InGaZnO₄, HSE06's diffusivity (a geometric mean of eight cells) was off from four measured ones by a factor of 12 (from the logarithms' root mean square), within the bar of 30, being about 12 times too low at 100 °C and 19 times too high at 400. Its activation energy was 54% (0.44 eV) over the slope through those four, which misses the bar of 25%, and the other methods' were 46 to 68% over. The search was widened after the first comparison, in which HSE06 had a factor of 14 and 61%. The four are from one study, by way of a later paper's figure, of films rich in H whose ratio we took to be 1:1:1, and don't lie on one line: deuterium's slope up to 200 °C is 0.89 eV, and H's from 300 °C is 1.29. In crystalline ZnO, where we set no bar as measured slopes disagree, HSE06's diffusivity at 300 °C was about 85 times two measured ones, which traps may lower. Models of films' anneals and transistors' drift that were built on like calculations have missed their tests against measurements."], "members": [{"member": "In:Ga:Zn = 1:0:0, cooled at 30 K/ps", "note": "7 cells have it, and the standard error is about 0.2.", "r²SCAN": -12.6, "HSE06": -12.3, "DD-PBE0": -12.3, "HISS": -12.8, "HSE06, relaxed": -12.2}, {"member": "In:Ga:Zn = 3:1:0, cooled at 10 K/ps", "note": "8 cells have it, and the standard error is about 0.5.", "r²SCAN": -12.4, "HSE06": -12.2, "DD-PBE0": -12.3, "HISS": -12.8, "HSE06, relaxed": -12.2}, {"member": "In:Ga:Zn = 2:1:0, cooled at 10 K/ps", "note": "8 cells have it, and the standard error is about 0.3.", "r²SCAN": -12.6, "HSE06": -12.5, "DD-PBE0": -12.6, "HISS": -13.3, "HSE06, relaxed": -12.5}, {"member": "In:Ga:Zn = 1:1:0, cooled at 10 K/ps", "note": "8 cells have it, and the standard error is about 0.4.", "r²SCAN": -12.7, "HSE06": -13.1, "DD-PBE0": -13.6, "HISS": -14.5, "HSE06, relaxed": -13.1}, {"member": "In:Ga:Zn = 1:2:0, cooled at 10 K/ps", "note": "8 cells have it, and the standard error is about 0.5.", "r²SCAN": -12.7, "HSE06": -12.8, "DD-PBE0": -13.5, "HISS": -13.7, "HSE06, relaxed": -12.9}, {"member": "In:Ga:Zn = 1:5:0, cooled at 10 K/ps", "note": "8 cells have it, and the standard error is about 0.4.", "r²SCAN": -13.1, "HSE06": -13.2, "DD-PBE0": -16.0, "HISS": -14.7, "HSE06, relaxed": -13.2}, {"member": "In:Ga:Zn = 0:1:0, cooled at 10 K/ps", "note": "8 cells have it, and the standard error is about 0.8. In one of those cells a low site came from another search, which did anneal the film.", "r²SCAN": -12.3, "HSE06": -13.7, "DD-PBE0": -22.0, "HISS": -19.7, "HSE06, relaxed": -13.9}], "agreement": {"margin": 1.14, "all methods": {"on_each_member's_sign": {"agree": 7, "disagree": 0}, "on_each_pair's_order": {"agree": 0, "disagree": 0, "too_close_to_tell": 21}}, "HSE06 against r²SCAN": {"on_each_member's_sign": {"agree": 7, "disagree": 0}, "on_each_pair's_order": {"agree": 0, "disagree": 0, "too_close_to_tell": 21}, "mean_difference": -0.2, "mean_absolute_difference_as_percent_of_the_mean_size": 2.9, "mean_absolute_difference_in_changes_between_members_as_percent_of_their_mean_size": null}, "DD-PBE0 against r²SCAN": {"on_each_member's_sign": {"agree": 7, "disagree": 0}, "on_each_pair's_order": {"agree": 0, "disagree": 0, "too_close_to_tell": 21}, "mean_difference": -1.99, "mean_absolute_difference_as_percent_of_the_mean_size": 16.6, "mean_absolute_difference_in_changes_between_members_as_percent_of_their_mean_size": null}, "HISS against r²SCAN": {"on_each_member's_sign": {"agree": 7, "disagree": 0}, "on_each_pair's_order": {"agree": 0, "disagree": 0, "too_close_to_tell": 21}, "mean_difference": -1.87, "mean_absolute_difference_as_percent_of_the_mean_size": 14.8, "mean_absolute_difference_in_changes_between_members_as_percent_of_their_mean_size": null}, "HSE06, relaxed against r²SCAN": {"on_each_member's_sign": {"agree": 7, "disagree": 0}, "on_each_pair's_order": {"agree": 0, "disagree": 0, "too_close_to_tell": 21}, "mean_difference": -0.229, "mean_absolute_difference_as_percent_of_the_mean_size": 3.4, "mean_absolute_difference_in_changes_between_members_as_percent_of_their_mean_size": null}}}]}